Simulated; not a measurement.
{"formula": "Y3ONS2", "space_group": "C2/m", "property": "point defect", "of": {"defect": "Zr on Y's site", "site": ["Y", "4i", 0.3895, 0, 0.0555]}, "method": {"name": "r²SCAN supercell at one k-point, searched from several starting structures in PBEsol, corrected for its size, and set against HSE06's band edges", "program": "VASP 6.6.1, with our DFT code for the band edges and the permittivity, and pydefect 0.10.1 for the correction"}, "notes": ["Charges from +1 to −1 were calculated, in a supercell of 56 atoms whose images lie 9.5 Å apart. There, at one mean-value k-point, away from Γ, VASP relaxed twelve defect structures with PBEsol, and then, with r²SCAN, the best at each charge that the defect held. A relaxation stops, often at its first step in the second functional, once it is predicted to gain under 4 meV more in the first or 8 meV in the second, and that gain is counted. One that runs out of steps may have up to 50 meV left. The size correction (after Kumagai and Oba) uses a static permittivity of 12.4 to 14.9 by axis. Of three sites it is on the one that is lowest at a charge of +1, by 0.37 and 0.39 eV in PBEsol. Its other charges were started only there, and on another site its levels may differ.", "The remaining notes are on the crystal's structure and ground state.", "The gap in r²SCAN is typically 20 to 30% too narrow, by our tests."], "caution": "Some of these results are doubtful; see the notes after them.", "values": {"host_band_gap_eV": 3.24, "stable_charges": [1, 0], "further_charges_may_be_stable": true, "transition_levels": [{"charges": "+1/0", "above_valence_band_eV": 3.16, "below_conduction_band_eV": 0.07, "kind": "shallow donor"}], "formation_energy_with_fermi_level_at_valence_band_top_eV": {"+1": -1.82, "0": 1.34}, "formation_energy_with_fermi_level_in_mid_gap_eV": -0.2, "growth_for_these_energies": {"favours_the_defect": "most", "chemical_potentials_from_elements_at_0_K_eV": {"Zr": -1.83, "Y": -1.98}, "in_equilibrium_with": ["the phases into which the crystal would decompose, in its place", "solid Y₄N₂S₃ from the Materials Project", "solid ZrN from our own calculations", "solid Y₂S₃ (structure by analogy)"]}}, "structure": {"cell": {"a": 15.134, "b": 3.825, "c": 9.522, "beta": 99.54}, "sites": [["Y", "4i", 0.0524, 0, 0.2625], ["Y", "4i", 0.1967, 0, 0.672], ["Y", "4i", 0.3895, 0, 0.0555], ["O", "4i", 0.4599, 0, 0.8613], ["N", "4i", 0.0951, 0, 0.8055], ["S", "4i", 0.2152, 0, 0.1519], ["S", "4i", 0.3648, 0, 0.5302]], "relaxed_in": "r²SCAN", "starting_structure": "a calculated one, made by putting other elements into a structure from the Materials Project or the Crystallography Open Database and relaxing it with the learned potential PET-OMat"}, "ground_state": {"method": "r²SCAN", "program": "our DFT code", "energy_above_hull_meV_per_atom": 7, "magnetic_order": "none"}, "notes_on_the_results": {"notes": ["Aligned by the mean electrostatic potential, HSE06's valence-band top lies 0.49 eV below r²SCAN's, and its conduction-band bottom 0.16 eV above r²SCAN's, whose gap is 2.59 eV with the supercell's settings. Unless it is said below, a deep level stays put while those edges move, so its depth changes by that edge's shift.", "The level (+1/0) is shallow: no deeper state of its electron was found by a search that began in PBEsol, and a hydrogen-like model with a calculated band mass of 1.1 free-electron masses binds it by roughly 0.073 eV.", "At a charge of +1, it has 2 N at 2.10 Å, 2 O at 2.14 Å and 3 S at 2.95 to 3.07 Å, where Y had 2 O at 2.28 Å, 2 N at 2.32 Å and 3 S at 2.93 to 3.01 Å.", "These energies put the crystal 7 meV per atom above its competing phases of other formulas, which is within the functional's error, so it is taken as level with them, which narrows the chemical potentials' range or fixes them.", "Where Zr has a partly filled d or f shell, its levels are less sure, since r²SCAN misplaces such a shell. At a charge of −1 the extra electrons spread widely from each of the search's usual starting structures that settled in PBEsol, whose conduction band lies too low. So four distorted starting structures were relaxed again at a k-point where that band lies 0.36 eV higher. None gave a settled structure with those electrons localised in the gap. A DX centre isn't ruled out.", "N₂ and O₂ are taken as no richer than at 1000 K and 1 bar, and all else is at 0 K. With the Fermi level less than 1.82 eV above the valence-band top its energy is below zero, so it would form until it had pushed the Fermi level back.", "Only the nearest neighbours are listed, so longer bonds may be left out. HSE06 often makes so wide a gap too narrow, by a few tenths of an eV or, in the widest, by over 2 eV, so levels may lie further from one edge or both than is given, and one just inside the true gap may be missed. The edges' error also passes into the formation energies of charged states, and of those with a shallow or localised carrier."], "on_the_method": {"known_error": "Twenty donors' levels were 0.15 eV from measured ones on average, but the seven deeper than 0.1 eV were 0.4 off and the worst 1.4; formation energies were 0.5 eV off for Schottky and Frenkel pairs, nearly all in halides, and a like calculation of neutral oxygen vacancies was 0.8 eV off."}}, "run_times": {"this_property": ["Our DFT code, r²SCAN single point (14 atoms, 36 k-points): 8 s on 4 vCPUs (AMD EPYC).", "Our DFT code, HSE06 single point with band energies (14 atoms, 36 k-points, bands at 3 k-points): 80 s on 16 vCPUs (AMD EPYC).", "Our DFT code, r²SCAN single point with band energies (14 atoms, 81 k-points, bands at 4 k-points): 13 s on 4 vCPUs (AMD EPYC).", "Our DFT code, r²SCAN DFPT Γ-point phonons, permittivity and Born charges with their ground state (14 atoms, 60 k-points, further k-points of its own for the field's response): 60 s on 16 vCPUs (AMD EPYC).", "pydefect, finite-size charge corrections, 11 runs: 2 to 3 s each on 4 vCPUs (AMD EPYC), summing to 31 s.", "Its runs, timed or not, include those on the perfect crystal, and any on an element, but not those behind its hull of competing phases."]}}